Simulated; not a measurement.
{"formula": "Ga3I2Br", "space_group": "Cmcm", "property": "relaxed structure and formation energy", "method": {"name": "r²SCAN+rVV10", "program": "dft", "known_error": "On layered crystals in our tests, it missed measured formation enthalpies by 0.08 eV per atom and volumes by 1.9% on average. Its competing phases and elements may have used any of our builds. Put on one zero, their energies agreed within 0.13 meV per atom in nine of ten, but about one magnetic run in fifty ended in another state."}, "notes": ["The values with spin–orbit coupling rest on a further run, with no atom moved. All the others leave it out.", "The hull is built from a list of measured and predicted phases of these elements, in the same method. Most of those were relaxed by a learned potential and then loosely by DFT, which in a few left the potential's cell as it was.", "A label such as Ga1 counts that element's sites, in the structure's order.", "Our list of phases has no other structure of this formula, so none was compared."], "caution": "Some of these results are doubtful; see the notes after them.", "structure": {"cell": {"a": 12.241, "b": 13.423, "c": 4.575}, "sites": [["Ga", "4c", 0, 0.0722, 0.25], ["Ga", "8g", 0.1481, 0.4681, 0.25], ["I", "8g", 0.1697, 0.8538, 0.25], ["Br", "4c", 0, 0.3314, 0.25]], "relaxed_in": "r²SCAN+rVV10", "before_relaxation": {"source": "a calculated one from the Alexandria database", "space_group": "Cmcm", "cell": {"a": 12.283, "b": 15.173, "c": 4.668}, "sites": [["Ga", "4c", 0, 0.0643, 0.25], ["Ga", "8g", 0.1534, 0.4712, 0.25], ["I", "8g", 0.1655, 0.8633, 0.25], ["Br", "4c", 0, 0.3526, 0.25]]}}, "values": {"formation_energy_eV_per_atom": -0.419, "energy_above_hull_meV_per_atom": 40, "cohesive_energy_eV_per_atom": 2.67, "band_gap_eV": 0.87, "gap_is_direct": false, "least_direct_gap_eV": 0.93, "density_g_per_cm3": 4.8, "volume_Å3_per_atom": 31.32, "magnetic_order": "none", "formation_energy_with_spin_orbit_eV_per_atom": -0.412, "band_gap_with_spin_orbit_eV": 0.85, "least_direct_gap_with_spin_orbit_eV": 0.93, "dimensions_of_bonding": 2, "is_polar": false, "nearest_neighbours_Å": {"Ga–Ga": 2.44, "Ga–Br": 2.58, "Ga–I": 2.71}, "neighbours": {"Ga1": "2 Ga at 3.00 Å and 4 I at 3.25 Å [GaI₄, all to one side, with angles of 80, 90 and 144°; 2 more I at 3.59 Å]", "Ga2": "2 Ga at 2.44 Å, 1 Br at 2.58 Å and 1 I at 2.71 Å [2 more I at 3.99 Å]", "I": "3 Ga (1 at 2.71 and 2 at 3.25 Å)", "Br": "2 Ga at 2.58 Å (89° apart)"}, "lowest_mixture_of_other_formulas": [{"formula": "GaI2", "space_group": "C2/m", "share_of_atoms": 0.5, "formation_energy_eV_per_atom": -0.499, "structure_is_by_analogy": true}, {"formula": "GaBr2", "space_group": "C2/m", "share_of_atoms": 0.25, "formation_energy_eV_per_atom": -0.838, "structure_is_from": "Alexandria"}, {"formula": "Ga", "share_of_atoms": 0.25}], "energy_above_that_mixture_meV_per_atom": 40}, "notes_on_the_results": {"notes": ["DFT reaches this structure both by itself and after a learned potential has taken the relaxation's first steps. No distortion of lower symmetry was looked for, except any that an order of spins or orbitals brings, so the crystal may be unstable against one.", "Through its 4 I, Ga1 shares edges with 2 Ga, and corners with 4 Ga (Ga–I–Ga 111°). Through its 1 I and 1 Br, Ga2 shares corners with 3 Ga (Ga–Br/I–Ga 89 to 111°).", "The strongest bonds, judged by their lengths, form layers, and the shortest contact between those is Ga–Br at 3.48 Å.", "The formation energy is relative to α-Ga, solid I₂ and solid Br₂.", "The GaI₂ in the mixture lies 15 meV per atom below a measured form, which is in space group R3c (COD 1537330).", "No moments survive from a start with parallel spins.", "The band gap is indirect, from a point near k = (0.6, 0.07, 0) to the zone-boundary point k = (0, 1, 0). At their nearest, the two edges' k-points lie 0.21 Å⁻¹ apart. The least direct gap lies at the zone-boundary point k = (0, 1, 0). Here k is in the reciprocal axes of the conventional cell.", "At its size, the gap in r²SCAN+rVV10 is typically 20 to 40% too narrow, by our tests, and can be under half the real one."]}, "run_times": {"relaxation_and_ground_state": ["The learned potential PET-MAD, first guess at the structure, which DFT may not use (12 atoms): 11 s on 4 vCPUs (AMD EPYC).", "r²SCAN+rVV10 single point, 3 runs (12 atoms): from 19 s (40 k-points) to 40 s (24 k-points, spin-polarised) on 4 vCPUs (Intel Xeon), summing to 86 s.", "r²SCAN+rVV10 relaxation, 2 runs (12 atoms): 8 s (96 k-points, 2 steps) and 13 s (64 k-points, 9 steps) on 16 vCPUs (Intel Xeon).", "r²SCAN+rVV10 relaxation, 2 runs (12 atoms, 24 k-points): 25 s (4 steps) and 48 s (7 steps) on 4 vCPUs (Intel Xeon).", "r²SCAN+rVV10 single point with band energies, 2 runs (12 atoms, 64 k-points): 8 s (bands at 30 k-points) and 19 s (bands at 85 k-points) on 16 vCPUs (Intel Xeon).", "r²SCAN+rVV10 single point with band energies (12 atoms, 64 k-points, bands at 7 k-points): 31 s on 4 vCPUs (Intel Xeon).", "r²SCAN+rVV10+SOC single point with band energies (12 atoms, 40 k-points, bands at 11 k-points): 13 s on 16 vCPUs (Intel Xeon).", "Together these used 30 vCPU-minutes."]}}